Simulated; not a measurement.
{"formula": "Ac3Al2VO9", "space_group": "P-3m1", "property": "altermagnetism and spin splitting", "method": {"name": "r²SCAN+U (U = 1 eV on V)", "program": "dft", "known_error": "Its classing of a given order agreed with a second analysis for all 137 antiferromagnets in our tests, so it is as sure as the calculated order and structure."}, "notes": ["These values belong to the calculated collinear order, which may well not be the real one, and another order would have others.", "The values leave out spin–orbit coupling.", "The remaining notes are on the crystal's structure and ground state.", "In our tests on oxides, the gap in r²SCAN with a U missed measured ones by 0.5 eV on average, and was about as often too wide as too narrow.", "r²SCAN+U can choose the wrong magnetic order, or give one to a crystal that really has none."], "values": {"is_altermagnet": false, "largest_spin_moment_within_a_sphere_μB": 1.51}, "structure": {"cell": {"a": 5.503, "c": 6.787}, "sites": [["Al", "2d", "1/3", "2/3", 0.1623], ["Ac", "1a", 0, 0, 0], ["Ac", "2d", "1/3", "2/3", 0.6676], ["V", "1b", 0, 0, 0.5], ["O", "3e", 0.5, 0, 0], ["O", "6i", 0.1705, 0.8295, 0.3263]], "relaxed_in": "r²SCAN+U (U = 1 eV on V)", "starting_structure": "a calculated one from the Alexandria database"}, "ground_state": {"method": "r²SCAN+U", "program": "dft", "energy_above_hull_meV_per_atom": 3, "magnetic_order": "antiferromagnetic"}, "notes_on_the_results": {"notes": ["In the calculated order, spins are opposed in 2/3 of the V–V pairs at 5.50 Å and in none at 6.79 Å. The real crystal's pattern can be another.", "It isn't an altermagnet, since a translation takes one spin's atoms to the other's, which makes the two spins' bands the same at every k-point. None of the orders that were searched is one."]}}